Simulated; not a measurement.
{"step": "Al(N(CH3)2)3* + TiCl4* → Al(N(CH3)2)3Cl* + TiCl3*", "face": "γ-TiAl(110)", "about": "Part of a network of reactions for the thermal atomic layer deposition of TiAl on itself. The slab was cut from the crystal at rev-vdW-DF2's lattice (a = 2.808, c = 4.064 Å), and is 8.4 Å thick, with its lowest 57% of atoms held and Al outermost. Its indices are those of the usual four-atom cell, whose a is √2 times that one. In rev-vdW-DF2 it had the lowest surface energy, by only 1 to 3%, of 8 endings of 5 low-index faces that aren't polar, each in its smallest cell, at chemical potentials midway between those of the film's equilibria with its two neighbouring solids. In rev-vdW-DF2's tests of this slab with Cl, CO and an adatom, a finer k-mesh than the energies' moved an energy of adsorption by up to 0.02 eV (1.3%), a wider cell (where the site was the same) by 0.02 eV (1.4%), and more held layers by 0.09 eV (6.0%), where the percentages are of those energies' mean size. The film is taken to be this form of the crystal, though it may grow in another, or be amorphous. The clean slab has no moment in rev-vdW-DF2, but r²SCAN+rVV10 has a magnetic state that is 5 meV an atom lower, which isn't used.", "method": "Plane-wave PAW DFT in our DFT code. rev-vdW-DF2 made the structures and vibrations, from starts that learned potentials proposed, and r²SCAN+rVV10, optB88-vdW and RPBE are single points on those structures. optB88-vdW is close kin to rev-vdW-DF2, so their agreement shows little, and RPBE has no dispersion, so it binds large fragments too weakly. A star marks what is adsorbed. Each fragment is alone in its cell on a clean face, where a film that grows is crowded and rough. Energies are electronic, with no zero-point energy unless they say so. The slab is Al64Ti48, with its lowest 64 atoms held, in a cell of 1.83 nm² by 27.5 Å, with a dipole correction. Its k-mesh is 2×2 shifted for structures and 2×2 shifted for energies, which are extrapolated from a Gaussian smearing of 0.2 eV. Each energy had a search for lower electronic states. rev-vdW-DF2's also tested for a magnet, and the other methods have spin only where it found one. Wavenumbers are with the slab held still, so by the reduced mass the stretch of a bond to one of its atoms is too low, by up to about half where that atom is much the lighter. Reactants and products are each at their lowest found, and apart, from runs that aren't among those timed here. For a metal complex that any cycle doses, a whole silane, H2, O2, O3 and N2O, that is only among the forms in which it lands from the gas. Atoms count as bonded within 1.22 times the sum of their covalent radii plus 0.1 Å, and hollows of different stacking aren't told apart.", "search": "The learned potential PET-MAD began 18 scans and 40 guesses with the bonds half made, and refined the lowest, which it also tried at 24 other places. Another learned potential climbed from 32 copies of the lowest tops. DFT tried 3 of the lowest paths, and a lower one may exist. Moves between sites and conformers are taken to be faster than the step. One calculator jumped between all these structures, which is the likely cause of any warning on its trajectory's energy.", "known_errors": ["Against 15 barriers of small molecules on Ru, Rh, Ir and NiAl, derived from measurements (three are those of functionals that match molecular beams, one of them RPBE), the mean absolute error was 0.41 eV (46% of the mean size) in rev-vdW-DF2, 0.50 (55%) in r²SCAN+rVV10, 0.35 (39%) in optB88-vdW and 0.16 (18%) in RPBE. On average rev-vdW-DF2 put the 7 from the gas 0.56 eV (77%) too low, the 5 splittings on the surface 0.29 eV (31%) too low and the 3 recombinations 0.28 eV (22%) too high. In rev-vdW-DF2, 29 differences between them of over 0.2 eV (0.87 on average) were 58% off, and 86% had the right sign. So rev-vdW-DF2 missed our pass mark (0.2 eV and 25%, with differences under 50% off and 85% right in sign). RPBE met it. Trends between faces are barely tested. No measured case had a halogen, a precursor or a large ligand, or was on Mo or a silicide.", "In all 26 whole reactions that were checked against tabulated enthalpies (of metal halides, carbonyls and RuO₄), all four methods put the way from the gaseous precursor to the film too far uphill, by a mean 1.6 to 1.9 eV a molecule (47% to 57% of the mean size). Their spread doesn't show this error, and how it's shared among the steps is unknown.", "A random 162 steps were searched again on PET-MAD alone, about three times as hard and from another seed. In rev-vdW-DF2 its top was over 0.1 eV lower (about 14% of a typical barrier) in 24, and that much higher in 11. Only 10 of the lower ones were converged saddles that lead to the products, and those were at most 0.5 eV lower.", "As a test of the program alone, VASP made r²SCAN+rVV10 single points on the same structures for 1099 steps of smaller fragments without spin. Its barriers differed from our DFT code's by a mean 0.004 eV (0.6% of their mean size), and by at most 0.03."], "outcome": "The top is a saddle that was converged on DFT's forces, with a negative curvature along its mode. DFT relaxations from its two sides gave the structures before and after it. Those could stop at 0.05 eV/Å, so either may be a shelf and no true minimum.", "top_above_the_reactants_eV": {"rev-vdW-DF2": 1.07, "r²SCAN+rVV10": 1.18, "optB88-vdW": 0.98, "RPBE": 1.09, "range": "0.20 eV, 19% of their mean size (0.20 eV without RPBE)"}, "reaction_energy_eV": {"rev-vdW-DF2": 0.35, "r²SCAN+rVV10": 0.41, "optB88-vdW": 0.28, "RPBE": 0.36, "range": "0.13 eV, 37% of their mean size (0.13 eV without RPBE)", "signs": "agree"}, "rates": {"about": "By transition-state theory, at kT/h over the highest in free energy of the top and the two sides, with no tunnelling, diffusion or count of equivalent paths. Where two fragments meet, a constant is per site, and is to be multiplied by both coverages. The adsorbate's atoms vibrate harmonically on a rigid slab, with imaginary modes and those under 50 cm⁻¹ raised to that, which understates the entropy of what is loosely bound.", "°C": [200, 300, 400], "forward": {"rev-vdW-DF2_zero_point_change_to_the_top_eV": 0.01, "rev-vdW-DF2_prefactor_over_the_top_at_300_°C_per_s": "1.6e+13", "log10_rate_constant_per_s": {"rev-vdW-DF2": [1.7, 3.8, 5.2], "r²SCAN+rVV10": [0.6, 2.8, 4.4], "optB88-vdW": [2.6, 4.5, 5.8], "RPBE": [1.5, 3.6, 5.0], "range": [2.0, 1.7, 1.4], "range_without_RPBE": [2.0, 1.7, 1.4]}}, "backward": {"rev-vdW-DF2_zero_point_change_to_the_top_eV": -0.05, "rev-vdW-DF2_prefactor_over_the_top_at_300_°C_per_s": "1.9e+13", "log10_rate_constant_per_s": {"rev-vdW-DF2": [6.1, 7.4, 8.4], "r²SCAN+rVV10": [5.6, 7.0, 8.0], "optB88-vdW": [6.3, 7.5, 8.4], "RPBE": [6.0, 7.4, 8.3], "range": [0.7, 0.5, 0.4], "range_without_RPBE": [0.7, 0.5, 0.4]}}}, "in_rev-vdW-DF2": {"apart": {"Al(N(CH3)2)3*": "Al to 4 Al and 1 Ti; N to 1 Al (×2)", "TiCl4*": "Ti to 4 Al and 1 Ti; Cl to 1 Al (×4)", "Al(N(CH3)2)3Cl*": "Al to 1 Al; N to 1 Al (×3)", "TiCl3*": "Ti to 4 Al and 1 Ti; Cl to 1 Al (×3)"}, "along_the_path": {"before": {"eV_against_the_top_on_the_structures_mesh": -0.66, "parting_Ti29–Cl32_Å": 2.37, "forming_Al1–Cl32_Å": 3.7, "bonded": "Al to 2 Al and 1 Ti; N to 1 Al (×2); Ti to 4 Al and 1 Ti; Cl to 1 Al (×4)"}, "top": {"eV_against_the_top_on_the_structures_mesh": 0.0, "parting_Ti29–Cl32_Å": 2.9, "forming_Al1–Cl32_Å": 2.78, "bonded": "Al to 1 Al; N to 1 Al (×2); Ti to 4 Al and 1 Ti; Cl to 1 Al (×4)"}, "after": {"eV_against_the_top_on_the_structures_mesh": -0.58, "parting_Ti29–Cl32_Å": 4.54, "forming_Al1–Cl32_Å": 2.19, "bonded": "N to 1 Al (×2); Ti to 4 Al and 1 Ti; Cl to 1 Al (×3)"}}, "at_the_top": {"bonds_to_the_slab_Å": {"Al1–Al(s)": [3.13], "N15–Al(s)": [2.05], "N24–Al(s)": [2.1], "Ti29–Ti(s)": [2.72], "Ti29–Al(s)": [2.91, 2.95, 2.96, 2.96], "Cl30–Al(s)": [2.46], "Cl31–Al(s)": [2.4], "Cl32–Al(s)": [2.37], "Cl33–Al(s)": [2.36]}, "own_bonds_Å": {"Al1–N6": 1.81, "C2–N6": 1.46, "N6–C7": 1.45, "Al1–N15": 1.94, "C11–N15": 1.49, "N15–C16": 1.5, "Al1–N24": 1.91, "C20–N24": 1.49, "N24–C25": 1.49, "Ti29–Cl30": 2.37, "Ti29–Cl31": 2.42, "Al1–Cl32": 2.78, "Ti29–Cl32": 2.9, "Ti29–Cl33": 2.45}, "bader_charge_e": -2.23, "bader_charges_e": {"Al1": 2.33, "C2": 0.35, "N6": -1.39, "C7": 0.35, "C11": 0.27, "N15": -1.51, "C16": 0.26, "C20": 0.28, "N24": -1.52, "C25": 0.27, "Ti29": 1.15, "Cl30": -0.74, "Cl31": -0.77, "Cl32": -0.85, "Cl33": -0.77}, "work_function_eV": {"clean": 4.27, "with_it": 3.88}, "d_band_centre_of_the_bonded_atoms_when_clean_eV": 1.13, "largest_move_of_a_slab_atom_Å": 0.27, "wavenumbers_cm-1": "125i 54 60 63 64 73 80 90 100 112 118 132 134 138 142 151 160 165 165 177 189 190 202 203 208 219 226 233 246 253 257 267 282 286 312 329 333 348 373 396 435 469 530 580 636 862 873 971 993 1002 1053 1065 1067 1074 1078 1083 1123 1129 1136 1141 1192 1195 1252 1375 1383 1395 1402 1406 1409 1413 1420 1423 1424 1431 1435 1437 1447 1448 1453 1456 1469 2845 2863 2868 2884 2887 2898 2906 2910 2955 2960 2963 2966 2995 3005 3008 3028 3045 3046", "structure_Å": "Al1 0.00 0.00 2.82; C2 0.27 1.86 4.99; H3 -0.02 2.57 4.20; H4 -0.36 2.06 5.87; H5 1.32 2.11 5.27; N6 0.15 0.48 4.56; C7 0.64 -0.41 5.60; H8 1.72 -0.27 5.82; H9 0.49 -1.47 5.34; H10 0.09 -0.23 6.54; C11 -2.22 1.69 2.69; H12 -2.17 1.78 3.78; H13 -3.25 1.91 2.37; H14 -1.56 2.44 2.22; N15 -1.83 0.32 2.26; C16 -2.76 -0.61 2.96; H17 -3.80 -0.29 2.77; H18 -2.59 -0.60 4.05; H19 -2.66 -1.63 2.58; C20 -0.18 -2.89 2.86; H21 -1.19 -2.90 2.44; H22 0.30 -3.83 2.54; H23 -0.23 -2.88 3.96; N24 0.61 -1.74 2.33; C25 2.02 -1.92 2.76; H26 2.38 -2.92 2.45; H27 2.67 -1.17 2.30; H28 2.12 -1.87 3.85; Ti29 4.95 2.28 1.57; Cl30 4.33 4.40 2.42; Cl31 5.24 0.04 2.45; Cl32 2.27 1.56 2.42; Cl33 7.19 2.74 2.42; Al(s) 0.40 -1.73 0.24; Al(s) -1.94 0.01 0.23; Ti(s) 4.94 2.29 -1.15; Al(s) 2.56 1.40 0.07; Al(s) 5.04 4.84 0.11; Al(s) 4.91 -0.23 0.09; Al(s) 7.34 3.23 0.11"}}, "notes": ["Whatever has over nine atoms other than H is in a wider cell than the rest. Each energy is taken against its own cell's clean slab."], "doubts": ["Some of these results are doubtful; see the notes after them."], "notes_on_the_results": {"doubts": ["TiCl3* has a moment, but r²SCAN+rVV10 would make the whole slab a magnet. So that method ran without spin, and its energy includes rev-vdW-DF2's change with spin, of -0.01 eV.", "TiCl3* has a moment in RPBE that differs from rev-vdW-DF2's by over 2 μB, so that energy may include the slab's own magnetism."]}, "run_times": ["a search for a fragment's poses with the learned potential PET-MAD (140 atoms): 1,381 s on 16 vCPUs (AMD EPYC).", "a search for a step's saddles with the learned potential PET-MAD (145 atoms): 3,703 s on 16 vCPUs (AMD EPYC).", "rev-vdW-DF2 search for a saddle and its ends in our DFT code, with the learned potential PET-MAD choosing the steps (145 atoms): 1,449 s on 16 vCPUs (AMD EPYC).", "rev-vdW-DF2 relaxation of a slab in our DFT code (112 atoms): 58 s on 16 vCPUs (AMD EPYC).", "rev-vdW-DF2 single point on a slab in our DFT code, with a search for lower electronic states, 3 runs (112 to 145 atoms): 32 to 806 s each on 16 vCPUs (AMD EPYC, Intel Xeon).", "r²SCAN+rVV10 single point on a slab in our DFT code, with a search for lower electronic states, 2 runs (112 to 145 atoms): 96 to 531 s each on 16 vCPUs (AMD EPYC, Intel Xeon).", "optB88-vdW single point on a slab in our DFT code, with a search for lower electronic states, 2 runs (112 to 145 atoms): 53 to 158 s each on 16 vCPUs (AMD EPYC, Intel Xeon).", "RPBE single point on a slab in our DFT code, with a search for lower electronic states, 2 runs (112 to 145 atoms): 35 to 44 s each on 16 vCPUs (AMD EPYC).", "searches for saddles and their ends with a learned potential, and not DFT (145 atoms): 14 s on one shared H100.", "rev-vdW-DF2 force constants of an adsorbate by finite differences in our DFT code, 6 runs (145 atoms): 866 to 2,797 s each on 16 vCPUs (AMD EPYC, Intel Xeon)."]}